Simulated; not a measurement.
{"formula": "Au4ZnBi", "space_group": "P4/mmm", "property": "relaxed structure and formation energy", "method": {"name": "r²SCAN", "program": "dft", "known_error": "On alloys and other crystals with few anions or none in our tests, it missed measured formation enthalpies by 0.05 eV per atom and volumes by 1.5% on average. Its competing phases and elements may have used any of our builds. Put on one zero, their energies agreed within 0.13 meV per atom in nine of ten, but about one magnetic run in fifty ended in another state."}, "notes": ["The hull is built from a list of measured and predicted phases of these elements, in the same method. Most of those were relaxed by a learned potential and then loosely by DFT, which in a few left the potential's cell as it was.", "In our tests the cohesive energies of 22 transition metals missed by 0.4 eV per atom on average, and a compound carries its elements' errors in proportion.", "The states at the Fermi level are averaged over about 0.1 eV.", "A label such as Au1 counts that element's sites, in the structure's order.", "The formation energy is relative to fcc Au, hcp Zn and rhombohedral Bi.", "Our list of phases has no other structure of this formula, so none was compared."], "structure": {"cell": {"a": 3.287, "c": 10.567}, "sites": [["Au", "2g", 0, 0, 0.2961], ["Au", "2h", 0.5, 0.5, 0.1347], ["Zn", "1a", 0, 0, 0], ["Bi", "1d", 0.5, 0.5, 0.5]], "relaxed_in": "r²SCAN", "before_relaxation": {"source": "a calculated one from the Alexandria database", "space_group": "P4/mmm", "cell": {"a": 3.514, "c": 9.562}, "sites": [["Au", "2g", 0, 0, 0.301], ["Au", "2h", 0.5, 0.5, 0.1457], ["Zn", "1a", 0, 0, 0], ["Bi", "1d", 0.5, 0.5, 0.5]]}}, "values": {"formation_energy_eV_per_atom": -0.003, "energy_above_hull_meV_per_atom": 100, "cohesive_energy_eV_per_atom": 2.91, "band_gap_eV": 0.0, "states_at_fermi_level_per_eV_per_atom": 0.29, "unenhanced_sommerfeld_coefficient_mJ_per_K2_per_mol_of_atoms": 0.69, "density_g_per_cm3": 15.45, "volume_Å3_per_atom": 19.03, "magnetic_order": "none", "formation_energy_with_spin_orbit_eV_per_atom": 0.017, "band_gap_with_spin_orbit_eV": 0.0, "states_at_fermi_level_with_spin_orbit_per_eV_per_atom": 0.29, "dimensions_of_bonding": 3, "is_polar": false, "nearest_neighbours_Å": {"Au–Zn": 2.73, "Au–Au": 2.85, "Au–Bi": 3.17}, "neighbours": {"Au1": "8 Au (4 at 2.88 and 4 at 3.29 Å), 1 Zn at 3.13 Å and 4 Bi at 3.17 Å", "Au2": "4 Zn at 2.73 Å and 9 Au (1 at 2.85, 4 at 2.88 and 4 at 3.29 Å)", "Zn": "10 Au (8 at 2.73 and 2 at 3.13 Å)", "Bi": "8 Au at 3.17 Å and 4 Bi at 3.29 Å [cuboctahedron]"}, "shortest_distances_of_other_pairs_Å": {"Zn–Zn": 3.29}, "lowest_mixture_of_other_formulas": [{"formula": "Au3Zn", "space_group": "Cmce", "share_of_atoms": 0.667, "formation_energy_eV_per_atom": -0.149, "structure_is_from": "the Materials Project"}, {"formula": "AuBi", "space_group": "P6_3/mmc", "share_of_atoms": 0.333, "formation_energy_eV_per_atom": -0.012, "structure_is_from": "Alexandria"}], "energy_above_that_mixture_meV_per_atom": 100}, "notes_on_the_results": {"notes": ["DFT reaches this structure both by itself and after a learned potential has taken the relaxation's first steps. No distortion of lower symmetry was looked for, except any that an order of spins or orbitals brings, so the crystal may be unstable against one.", "The values with spin–orbit coupling rest on a further run, with no atom moved. All the others leave it out. In our tests on four compounds of Pb, formation energies lay 0.12 eV per atom below measured enthalpies on average without the coupling, and 0.03 below with it. The coupling's change in the states at the Fermi level is only rough, above all near a band's edge, since its tetrahedra aren't corrected for the bands' curvature.", "No lower state came from starting with parallel or opposed spins."]}, "run_times": {"relaxation_and_ground_state": ["The learned potential PET-MAD, first guess at the structure, which DFT may not use (6 atoms): 13 s on 4 vCPUs (AMD EPYC).", "r²SCAN single point, 11 runs: from 10 s (6 atoms, 100 k-points, spin-polarised) to 39 s (12 atoms, 144 k-points, spin-polarised, light settings) on 4 vCPUs (Intel Xeon), summing to 3.8 min.", "r²SCAN relaxation, 4 runs (6 atoms): from 10 s (128 k-points, 5 steps) to 54 s (324 k-points, 10 steps) on 4 vCPUs (Intel Xeon), summing to 94 s.", "r²SCAN single point with band energies (6 atoms, 392 k-points, bands at 196 k-points): 43 s on 4 vCPUs (Intel Xeon).", "r²SCAN single point with density of states (6 atoms, 243 k-points, 1,944-point k-mesh for the density of states): 12 s on 4 vCPUs (Intel Xeon).", "r²SCAN+SOC single point with density of states (6 atoms, 243 k-points, 1,944-point k-mesh for the density of states): 22 s on 16 vCPUs (Intel Xeon).", "Together these used 32 vCPU-minutes."]}}